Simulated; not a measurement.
{"formula": "InCl3", "space_group": "C2/m", "property": "relaxed structure and ground state", "method": {"name": "MS2", "program": "VASP 6.6.1", "in_general": "The crystal is relaxed with density functional theory in VASP, a plane-wave PAW code, using MS2, a meta-GGA functional, with spin. DFT starts from a learned potential's guess (PET-MAD or PET-OMat) where that lies near the starting structure, and from the starting structure too where the guess goes far. A few collinear magnetic orders are tried wherever a moment survives, and the relaxation keeps the starting symmetry unless such an order lowers it. All this is at 0 K, for perfectly ordered crystals, without zero-point energy, spin–orbit coupling, a Hubbard U or long-range dispersion forces. VASP gives the energies, forces and stresses, and our own optimiser moves the atoms and the cell, with the stress corrected for the finite cutoff. In our tests, runs on one structure settled in states up to 0.17 eV per atom apart, and volumes were up to 8% too small."}, "structure": {"cell": {"a": 6.488, "b": 11.228, "c": 6.708, "beta": 108.12}, "sites": [["In", "4g", 0, 0.1666, 0], ["Cl", "4i", 0.2132, 0, 0.2272], ["Cl", "8j", 0.248, 0.1793, 0.7739]], "relaxed_in": "MS2", "starting_structure": "a calculated one from the Materials Cloud three-dimensional crystals database, as copied in the data set Massive Atomic Diversity", "before_relaxation": {"space_group": "C2/m", "cell": {"a": 6.454, "b": 11.174, "c": 6.597, "beta": 108.52}, "sites": [["In", "4g", 0, 0.1666, 0], ["Cl", "4i", 0.2167, 0, 0.2319], ["Cl", "8j", 0.2466, 0.1786, 0.7694]]}}, "values": {"volume_Å3_per_atom": 29.02, "density_g_per_cm3": 3.16, "formation_energy_eV_per_atom": -1.234, "band_gap_eV": 4.26, "least_direct_gap_eV": 4.35, "magnetic_order": "none"}, "notes_on_the_results": {"notes": ["Relaxed InCl₃: space group C2/m, 8 atoms in the primitive cell, 29.02 Å³ per atom, 3.16 g/cm³", "Neighbours: In has 6 Cl at 2.53 Å [InCl₆ octahedron, angles 85 to 94°]. Cl1 has 2 In at 2.53 Å (95° apart). Cl2 has 2 In at 2.53 Å (95° apart). The shortest In–In distance is 3.74 Å.", "The strongest bonds, judged by their lengths, form layers, and the shortest contact between those is Cl–Cl at 4.01 Å.", "Formation energy: −1.234 eV per atom, from tetragonal In (space group I4/mmm) and Cl₂ molecules.", "Magnetism: no moments survive from a start with parallel spins.", "Band gap (MS2): 4.26 eV, indirect, from the zone-boundary point k = (0, 1, 0) to Γ. The least direct gap is 4.35 eV, at Γ. Here k is in the reciprocal axes of the conventional cell."]}, "run_times": {"this_calculation": ["VASP, MS2 single point (8 atoms, 3×3×3 k-mesh, spin-polarised, light settings): 3.7 min on 4 vCPUs (Intel Xeon).", "The learned potential PET-OMat, finite-difference Hessian to precondition DFT's relaxation, 2 runs (8 atoms): 13 to 14 s each on 4 vCPUs.", "VASP, MS2 relaxation, 2 runs (8 atoms): 3.9 min (3×3×3 k-mesh, 5 steps) and 7.0 min (100 k-points, 3 steps) on 16 vCPUs (Intel Xeon).", "VASP, MS2 single point with band energies (8 atoms, 36 k-points, bands at 123 k-points): 5.3 min on 16 vCPUs (AMD EPYC).", "Together these used 4.6 vCPU-hours."]}}